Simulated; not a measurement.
{"formula": "La2ZnSe4", "space_group": "Fd-3m", "property": "refractive index and optical absorption", "method": {"name": "r²SCAN+rVV10 by independent particles, moved to HSE06's gap, without excitons, local fields, phonons or spin–orbit coupling", "program": "dft", "known_error": "In our tests on 54 crystals with direct gaps over 1.2 eV, it missed the refractive index measured below the gap by 3% on average, while Abbe numbers were about a quarter too high, and absorption near the edge was often only half the measured."}, "notes": ["r²SCAN+rVV10 misplaces the f levels of La, so the transitions from or to them are unreliable."], "caution": "Some of these results are doubtful; see the notes after them.", "structure": {"origin_choice": 2, "cell": {"a": 11.884}, "sites": [["La", "16c", 0, 0, 0], ["Zn", "8b", 0.375, 0.375, 0.375], ["Se", "32e", 0.2525, 0.2525, 0.2525]], "relaxed_in": "r²SCAN+rVV10", "starting_structure": "a guess, made by putting other elements into a known structure and scaling its cell"}, "values": {"refractive_index_at_long_wavelengths": 2.58, "electronic_permittivity": 6.66, "refractive_index_at_589_nm": 2.95, "abbe_number": null, "onset_of_direct_absorption_at_1_per_μm_eV": 2.04, "onset_above_band_gap_eV": 1.05, "onset_of_direct_absorption_at_10_per_μm_eV": 2.78, "direct_absorption_at_589_nm_per_μm": 1.4, "efficiency_of_an_ideal_solar_cell_0.5_μm_thick_by_direct_absorption_percent": 17.9}, "ground_state": {"method": "r²SCAN+rVV10", "program": "dft", "energy_above_hull_meV_per_atom": 192, "magnetic_order": "none"}, "notes_on_the_results": {"notes": ["Every transition is moved up by 0.35 eV, which makes the least direct gap 0.99 eV, as in HSE06. That is also its band gap.", "The transition across r²SCAN+rVV10's least direct gap, at Γ, is weak: its Kane energy 2|p|²/m is 0.54 eV, as a mean over polarisations. That is summed over the 3 transitions within about 0.03 eV of the lowest. The first transition at that point whose mean Kane energy is 1 eV or more lies 1.29 eV higher.", "Direct absorption that is under 1 per μm, but can still matter in a thick piece, begins at the least direct gap of 0.99 eV.", "Up to 8 eV, the mean ε₂, smoothed, has peaks of 7.1 at 3.6 eV and 9.9 at 6.9 eV.", "Light of 589 nm lies above the direct gap, so the index there is the real part of a complex one, which we haven't tested and which can change fast with the wavelength. The index rises by 0.2159 from 656 to 486 nm, for an Abbe number of 9.0, which doesn't count, since the crystal absorbs at or near those wavelengths.", "Sunlight (AM1.5G) offers 48.7 mA/cm² above the band gap of 0.99 eV, of which a film 500 nm thick on a mirror, with no reflection at its front, absorbs 28.2. With only the radiative loss of a perfect absorber with that gap, a film's efficiency would be 17.9%.", "Spin–orbit coupling, which is left out, narrows the least direct gap by 0.14 eV, and may move the onsets by as much.", "The onsets share the error of HSE06's gap. In our tests on 27 semiconductors to which it gave under 1 eV, HSE06 missed the measured gap by 0.2 eV on average.", "The remaining notes are on the crystal's structure and ground state.", "At its size, the gap in r²SCAN+rVV10 is typically 20 to 40% too narrow, by our tests, and can be under half the real one."]}, "run_times": {"this_property": ["HSE06 single point (14 atoms, 4×4×4 k-mesh): 35 s on 16 vCPUs (AMD EPYC).", "r²SCAN+rVV10 single point with independent-particle optics, 2 runs (14 atoms, 5×5×5 k-mesh): 46 s (1 k-point for the optics, 71 empty bands) and 6.9 min (122 empty bands) on 4 vCPUs (AMD EPYC).", "Together these used 40 vCPU-minutes."]}}